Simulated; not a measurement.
{"formula": "Na2MnCrTe4", "space_group": "P2/m", "property": "plasma frequency and Fermi velocity", "method": {"name": "r²SCAN+rVV10", "program": "The DFT code and BoltzTraP2 26.3.1", "known_error": "In our tests on 28 metals, its plasma frequencies missed the measured ones by 13% in the median and were mostly too high, most of all in the magnets Fe and FeSn, at 1.7 and 2.6 times the measured."}, "notes": ["BoltzTraP2 interpolated the bands from 722 irreducible k-points. The sums over the Fermi surface are at 300 K, without spin–orbit coupling. The plasma frequency is Drude's, unscreened. All electrons are taken to have one mean free path λ, which isn't calculated. Correlations that make electrons heavier are left out.", "These are the figures of the magnetic order that is given, and can change much with that order.", "The remaining notes are on the crystal's structure and ground state.", "r²SCAN+rVV10 can give a metal moments that are too large, or that the real one lacks, and can choose the wrong order."], "structure": {"cell": {"a": 7.045, "b": 4.054, "c": 7.715, "beta": 107.53}, "sites": [["Na", "1a", 0, 0, 0], ["Na", "1e", 0.5, 0.5, 0], ["Mn", "1f", 0, 0.5, 0.5], ["Cr", "1g", 0.5, 0, 0.5], ["Te", "2m", 0.2416, 0, 0.7077], ["Te", "2n", 0.2703, 0.5, 0.2959]], "relaxed_in": "r²SCAN+rVV10", "starting_structure": "a calculated one from the Alexandria database"}, "values": {"plasma_frequency_eV": 1.85, "rms_fermi_velocity_1e5_m_per_s": 3.54, "resistivity_times_mean_free_path_1e-16_ohm_m2": 55.0, "lowest_plasma_frequency_eV": 1.29, "highest_plasma_frequency_eV": 2.14, "resistivity_times_mean_free_path_along_best_axis_1e-16_ohm_m2": 42.0, "resistivity_times_mean_free_path_along_worst_axis_1e-16_ohm_m2": 102, "spin_polarisation_of_current_percent": 100}, "ground_state": {"method": "r²SCAN+rVV10", "program": "dft", "energy_above_hull_meV_per_atom": 22, "magnetic_order": "ferromagnetic"}, "notes_on_the_results": {"notes": ["The plasma frequency is 2.14 eV at 4° from the normal to the bc plane, 2.00 along b and 1.29 at 4° from c, with a root mean square of 1.85.", "The resistivity times λ is 42.0 × 10⁻¹⁶ Ω m² at 4° from the normal to the bc plane, 47.7 along b and 102 at 4° from c, with a harmonic mean of 55.0.", "The mean plasma frequency is 1.85 eV for the majority spin and 0.03 eV for the minority spin, which add in squares. In these sums the two spins have 0.27 and 0.00 states per eV and atom. With one relaxation time, the current's spin polarisation is 100%, in favour of the majority spin."]}, "run_times": {"this_property": ["r²SCAN+rVV10 single point with band energies, 5 runs (8 atoms, 504 k-points, spin-polarised): from 27 s (bands at 320 k-points) to 55 s (bands at 722 k-points) on 16 vCPUs (Intel Xeon), summing to 3.6 min.", "BoltzTraP2, band interpolation and Boltzmann transport, 3 runs (8 atoms, 7 bands): from 4 s (100 irreducible k-points) to 4 s (722 irreducible k-points) on 4 vCPUs (AMD EPYC), summing to 12 s.", "Together these used 58 vCPU-minutes."]}}